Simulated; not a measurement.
{"formula": "Sc3NiAl3Ge2", "space_group": "P-62m", "property": "optical response and colour of a metal", "method": {"name": "r²SCAN", "program": "dft", "known_error": "In our tests on 21 metals, its reflectance near 633 nm missed the measured one by 4 percentage points in the median, but by 19 to 28 in copper, TiN and AuAl₂, and in an earlier test by 38 in VN."}, "notes": ["The spectrum is that of independent particles, without local fields or spin–orbit coupling. The free electrons' damping isn't calculated, but taken as 0.1 eV. The transitions between bands are smeared by 0.1 eV, and their lifetimes, which would smooth peaks and dips, are left out.", "A reflectance is a flat surface's at normal incidence, and the colour is that of its mirror reflection in daylight. They and ε are means over polarisations. The film is free-standing and has that mean ε, and the sunlight is AM1.5G. The sphere is far smaller than the wavelength, and a value for a range is a mean over photon energy. The dip is the lowest clear local minimum from 390 to 750 nm, and its place is only rough.", "The lowest plasmon is taken as the first energy at which ε₁ rises through zero with an ε₂ under 2, or under 5 if that zero is sharp. The strongest peak of energy loss can lie far higher. Over 8 eV ε₁ often grazes zero, so the plasmon can be many eV wide, and another zero could have counted. Its energy hasn't been tested against measurement."], "structure": {"cell": {"a": 6.646, "c": 3.962}, "sites": [["Sc", "3f", 0.4048, 0, 0], ["Ni", "1a", 0, 0, 0], ["Al", "3g", 0.7669, 0, 0.5], ["Ge", "2d", "1/3", "2/3", 0.5]], "relaxed_in": "r²SCAN", "starting_structure": "a calculated one from the Open Quantum Materials Database"}, "values": {"unscreened_plasma_energy_of_free_electrons_eV": 3.23, "least_unscreened_plasma_energy_over_polarisations_eV": 2.66, "polarisation_of_plasmon_and_onset": "across c", "lowest_plasmon_eV": 16.21, "interband_onset_eV": null, "reflectance_percent": {"450 nm": 50, "550 nm": 48, "633 nm": 51, "650 nm": 51}, "permittivity_at_633_nm": {"ε1": 6.6, "ε2": 21}, "dip_in_reflectance": {"wavelength_nm": 400, "reflectance_percent": 46}, "interband_ε2": {"0.5 eV": 23, "0.75 eV": 13, "1 eV": 15, "1.25 eV": 23, "1.5 eV": 24, "2 eV": 21, "3 eV": 15, "5 eV": 11}, "colour_CIELAB": {"L*": 76, "a*": 2, "b*": 0, "C*": 2}, "sunlight_absorbed_by_an_opaque_piece_percent": 49, "daylight_through_a_10_nm_film_percent": 22, "width_of_hyperbolic_range_eV": 0.01, "absorption_of_a_small_sphere_in_water_um2_per_um3": {"400 to 700 nm": 12, "700 to 1350 nm": 4.3}, "mean_interband_ε2_from_800_to_2500_nm": 18}, "ground_state": {"method": "r²SCAN", "program": "dft", "energy_above_hull_meV_per_atom": 0, "magnetic_order": "none"}, "notes_on_the_results": {"notes": ["The free electrons' plasma energy is 3.23 eV (3.5 across c and 2.7 along c). The plasmon is given for light polarised across c, where the crystal conducts best. That polarisation's ε₁ first rises through zero at 0.85 eV, but with an ε₂ of 15 that is too damped to count as a plasmon. The lowest zero that is sharp, or has little loss, is the plasmon at 16.21 eV.", "Up to 8 eV, the mean ε₂ of the transitions between bands has a local peak of 24 at 1.6 eV. For light polarised across c, the ε₂ of the transitions between bands is already over 1 at 0.3 eV, the lowest energy that is looked at, so no onset is given. A clear window, in which it stays under 1 just above the plasmon, is looked for only where the plasmon lies under 5 eV.", "At 633 nm, depending on the polarisation, it reflects 50% across c and 54% along c, a contrast of 5 points by the unrounded values.", "The absorption of a small sphere of it in water has no strong, clear peak between 0.5 and 5 eV, but rises to 50 μm² per μm³ by 5 eV. The sphere's plasmon needs ε₁ near −3.5 and a small ε₂.", "From 0.55 eV to 0.84 eV, ε₁ is negative for one polarisation and positive for another, and that is the widest of several such stretches. But to count as hyperbolic it has to be larger in size than ε₂ in both, and no such range is 0.05 eV wide. Within that stretch it comes nearest at 0.64 eV, where ε is −22 + 21i across c and 11 + 10i along c."]}, "run_times": {"this_property": ["r²SCAN single point with independent-particle optics (9 atoms, 539 k-points, 66 empty bands): 15 min on 4 vCPUs (AMD EPYC)."]}}